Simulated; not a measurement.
{"formula": "BaLa2CrO5", "space_group": "Immm", "property": "effective masses", "method": {"name": "r²SCAN+U without spin–orbit coupling or phonons, as the bare bands' conductivity masses, averaged over each edge's carriers at 300 K", "program": "The DFT code and BoltzTraP2 26.3.1"}, "notes": ["A carrier's mass is the harmonic mean over directions.", "The distance to the next band is the least at one k-point, among the states within 0.1 eV of the edge.", "The masses are averaged over magnetic domains.", "The moments are held in their order, which a real crystal may have lost at 300 K. Another order, even of nearly the same energy, can halve or double a heavy mass.", "Values are capped at 50 mₑ. A heavier mass is only rough, and the interpolation's noise can make it far too light.", "These masses can depend strongly on the U, and with the same U two codes differed by a quarter in one of our tests. Real carriers in such a crystal may hop as small polarons, which are left out.", "The remaining notes are on the crystal's structure and ground state.", "In our tests on oxides, the gap in r²SCAN with a U missed measured ones by 0.5 eV on average, and was about as often too wide as too narrow.", "r²SCAN+U can choose the wrong magnetic order, or give one to a crystal that really has none."], "caution": "Some of these results are doubtful; see the notes after them.", "values": {"electron_mass_mₑ": 0.92, "electron_masses_by_direction_mₑ": {"along c": 0.66, "along b": 1.0, "along a": 1.3}, "electron_density_of_states_mass_mₑ": 0.92, "effective_density_of_conduction_states_at_300_K_per_cm3": 2.2e+19, "distance_to_the_next_conduction_band_of_its_spin_eV": 0.97, "hole_mass_mₑ": 15, "hole_masses_by_direction_mₑ": {"along c": 6.3, "along b": 29, "along a": "over 50"}, "hole_density_of_states_mass_mₑ": 11, "effective_density_of_valence_states_at_300_K_per_cm3": 9.5e+20, "distance_to_the_next_valence_band_of_its_spin_eV": 1.23}, "structure": {"cell": {"a": 3.87, "b": 6.067, "c": 12.182}, "sites": [["Ba", "2a", 0, 0, 0], ["La", "4j", 0.5, 0, 0.2956], ["Cr", "2c", 0.5, 0.5, 0], ["O", "2d", 0.5, 0, 0.5], ["O", "8l", 0, 0.2446, 0.3545]], "relaxed_in": "r²SCAN+U (U = 1 eV on Cr)", "starting_structure": "a guess, made by putting other elements into a structure that a learned potential had relaxed, and scaling its cell"}, "ground_state": {"method": "r²SCAN+U", "program": "dft", "energy_above_hull_meV_per_atom": 112, "magnetic_order": "antiferromagnetic"}, "notes_on_the_results": {"notes": ["Holes: 6.30 mₑ along c, 28.9 along b and 84 along a, with a harmonic mean of 14.6. Their density-of-states mass, with all bands and valleys, is 11.3 mₑ. At the edge's own wavevector, the next band of its spin lies 1.29 eV lower. Among the states within 0.1 eV of the edge, that vertical distance falls to about 1.23 eV.", "The gap of these bands, 0.21 eV, is well under HSE06's, 1.27, but HSE06 can overstate the gaps of such compounds, so either may be the nearer.", "The real crystal may be a metal, without these band edges.", "The magnetic cell is twice as large as the crystal's primitive cell. That folds the bands, so the next band can be the same one, brought from another wavevector.", "The remaining notes are on the crystal's structure and ground state.", "The lowest calculated mixture of competing phases rests on the fitted energy of Cr, with which that metal's compounds are usually off by 0.1 eV for each of its atoms, and seldom by over 0.3. Alloys and other metal-rich compounds of Cr are left out in r²SCAN+U, and one of them might lower the mixture."], "on_the_method": {"known_error": "We have no test on magnets or on bands as narrow as its holes', whose masses depend strongly on the functional and the U, and whose real carriers often hop as small polarons."}}, "run_times": {"this_property": ["r²SCAN+U single point with band energies, 5 runs (18 atoms, 135 k-points, spin-polarised): from 33 s (bands at 63 k-points) to 91 s (bands at 320 k-points) on 16 vCPUs (AMD EPYC), summing to 4.6 min.", "BoltzTraP2, band interpolation and Boltzmann transport (18 atoms, 4 bands, 377 irreducible k-points): 6 s on 4 vCPUs (AMD EPYC).", "Together these used 74 vCPU-minutes."]}}